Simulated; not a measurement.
{"formula": "SrCaSn4", "space_group": "F-43m", "property": "Bader charges", "method": {"name": "r²SCAN, with Bader's analysis of the density", "program": "our DFT code", "known_error": "In our tests on over 100 crystals, our DFT code's and VASP's mean charges of an element differed by 0.01 e in the median, and by about 0.3 e at most, in perchlorates, where our DFT code's match a calculation with all the electrons."}, "notes": ["A Bader charge is not an oxidation state: in a salt it's usually smaller, and in an alloy it also counts how the atoms share the space.", "Our own script averages the atoms' charges, and gives any maximum of the density on a bond between two like atoms of a non-metal or metalloid to those atoms.", "Electrons between the atoms, as in an electride, count as an atom's unless the density has a maximum there.", "The values leave out spin–orbit coupling."], "values": {"mean_charges_e": {"Sr": 1.32, "Ca": 1.35, "Sn": -0.67}, "mean_basin_volumes_Å3": {"Sr": 22.0, "Ca": 17.7, "Sn": 34.4}}, "structure": {"cell": {"a": 8.916}, "sites": [["Sr", "4a", 0, 0, 0], ["Ca", "4c", 0.25, 0.25, 0.25], ["Sn", "16e", 0.6262, 0.6262, 0.6262]], "relaxed_in": "r²SCAN", "starting_structure": "a calculated one from the Alexandria database"}, "ground_state": {"method": "r²SCAN", "program": "our DFT code", "energy_above_hull_meV_per_atom": 175, "magnetic_order": "none"}, "run_times": {"this_property": ["Our DFT code, r²SCAN single point with Bader charges (6 atoms, 8×8×8 k-mesh): 12 s on 4 vCPUs (AMD EPYC)."]}}